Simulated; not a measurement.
{"formula": "Zr3CoSi2", "space_group": "Pnma", "property": "electric field gradients and quadrupole couplings", "method": {"name": "r²SCAN", "program": "dft", "known_error": "In our tests on 74 crystals, none a known magnet or with a U, 83 quadrupole couplings lay typically 10% from the measured ones, but small ones can be far off, and in four salts with nearly degenerate d orbitals Fe's Mössbauer splittings were mostly 1.6 to 3 times too large."}, "notes": ["The gradients are for atoms at rest. Vzz is the tensor's principal value of largest size. A coupling is the size of eQVzz/h, for the isotope's tabulated quadrupole moment Q (Stone, IAEA, INDC(NDS)-0833, 2021). A site's number counts its element's sites in the structure's order.", "The gradients are those of the magnetic state, whose order, uneven filling of the orbitals or slight distortion can give a site a gradient or an asymmetry that the structure's symmetry forbids. Where it makes a site's atoms differ, the largest is given. An NQR line leaves out the hyperfine field of that order, which would split it.", "The remaining notes are on the crystal's structure and ground state.", "r²SCAN puts the magnetic metals Cr, Fe and Co too low in energy beside many of their compounds, so one that has been made can seem unstable, most of all where that element is among its competing phases."], "caution": "The crystal's structure or ground state is in some doubt; see the notes after the results.", "values": {"sites": {"Zr1": {"Vzz_1e21_V_per_m2": -4.06, "asymmetry": 0.18, "isotope": "91Zr", "quadrupole_coupling_size_MHz": 17.3, "highest_NQR_line_MHz": 5.16}, "Zr2": {"Vzz_1e21_V_per_m2": 7.16, "asymmetry": 0.55, "isotope": "91Zr", "quadrupole_coupling_size_MHz": 30.5, "highest_NQR_line_MHz": 8.69}, "Zr3": {"Vzz_1e21_V_per_m2": -4.91, "asymmetry": 0.4, "isotope": "91Zr", "quadrupole_coupling_size_MHz": 20.9, "highest_NQR_line_MHz": 6.08}, "Co": {"Vzz_1e21_V_per_m2": 4.77, "asymmetry": 0.64, "Vzz_axis": "at 85° to its shortest bond (to Si)", "isotope": "59Co", "quadrupole_coupling_size_MHz": 48.5, "highest_NQR_line_MHz": 9.94}, "Si1": {"Vzz_1e21_V_per_m2": 1.8, "asymmetry": 0.18}, "Si2": {"Vzz_1e21_V_per_m2": 1.49, "asymmetry": 0.09}}}, "structure": {"cell": {"a": 10.597, "b": 3.858, "c": 10.418}, "sites": [["Zr", "4c", 0.0511, 0.25, 0.1233], ["Zr", "4c", 0.2109, 0.25, 0.8062], ["Zr", "4c", 0.3799, 0.25, 0.065], ["Co", "4c", 0.1349, 0.25, 0.3597], ["Si", "4c", 0.3061, 0.25, 0.5025], ["Si", "4c", 0.4763, 0.25, 0.813]], "relaxed_in": "r²SCAN", "starting_structure": "a guess, made by putting other elements into a known structure and scaling its cell"}, "ground_state": {"method": "r²SCAN", "program": "dft", "energy_above_hull_meV_per_atom": 49, "magnetic_order": "antiferromagnetic"}, "notes_on_the_results": {"notes": ["By Löwdin's projections, Co's d orbitals hold 7.90 electrons, and dxy + dx²−y² − (dxz + dyz)/2 − dz² is +0.03, with z along the axis of Vzz. These counts move charge from anions to cations, so they compare only between sites with like neighbours, and to about 0.03 electron. A positive imbalance makes Vzz more positive, but uneven p orbitals, which aren't counted, often outweigh it.", "At Zr1, Zr2, Zr3, Si1 and Si2, a coarser mesh of k-points may change the gradient by up to a quarter, or by 0.04 × 10²¹ V/m² where it is small.", "The remaining notes are on the crystal's structure and ground state.", "Only some starts reach its moments, and DFT often gives such a metal moments that the real one lacks, so this one's may not be real."]}, "run_times": {"this_property": ["r²SCAN single point with electric field gradients, 2 runs (24 atoms, spin-polarised): 6.2 min (224 k-points) and 8.8 min (450 k-points) on 16 vCPUs (Intel Xeon).", "r²SCAN single point (24 atoms, 224 k-points, spin-polarised): 6.4 min on 16 vCPUs (Intel Xeon).", "Together these used 5.7 vCPU-hours."]}}